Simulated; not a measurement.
{"formula": "Mg2RhPt5", "space_group": "Pbam", "property": "orbital make-up of the electronic states", "method": {"name": "r²SCAN, with Löwdin's projections of the states", "program": "our DFT code", "known_error": "In our tests on 61 crystals, our DFT code and VASP agreed within 0.05 eV on a centre and 1 point on a share nine times in ten, but another choice of orbitals often changes a share by 10 to 60% of itself, and typically moves a centre by 0.1 eV, or by 0.3 for an early metal's d and 0.7 for a metal's p."}, "notes": ["Our DFT code projects the states on free atoms' orbitals, made orthogonal by Löwdin's method, and our own script averages over energy, so counts and shares are approximate.", "A shell's centre is the mean energy of the middle 80% of its filled states, over all its element's atoms, and its marks are the means around their 10% and 90% points. Its count includes its share of the bonds, so a formally empty shell has one too.", "Energies are from the Fermi level, and states are counted down to −12 eV. A shell may have gaps between its marks, so its centre is a mean and needn't be a level. Weight in a distant band can pull a mark far out, and the centre too.", "Densities of states are of both spins, and are converged to about 5%, except beside narrow peaks and in dips. Those at the Fermi level are averaged over about 0.1 eV, so beside a steep edge they take in its tail.", "The rest of the states lies in shells that aren't named, such as most elements' outer s, or in no orbital, as between the atoms. Most metals' empty p shells aren't projected on, so their neighbours' counts and shares take in part of that weight.", "These states are calculated without spin–orbit coupling, which would split Pt 5d."], "values": {"filled_shells": {"Rh 4d": {"electrons_per_atom": 8.4, "centre_eV": -2.35, "lower_mark_eV": -5.1, "upper_mark_eV": -0.6}, "Pt 5d": {"electrons_per_atom": 9.1, "centre_eV": -3.42, "lower_mark_eV": -5.6, "upper_mark_eV": -1.2}}, "states_at_the_fermi_level_per_eV_per_atom": 0.88, "mean_states_per_eV_per_atom_in_ranges_from_the_fermi_level": {"−1.5 to 0 eV": 0.96, "−0.3 to 0 eV": 0.69, "0 to 0.3 eV": 0.9, "0 to 1.5 eV": 0.42}, "shares_at_the_fermi_level_percent": {"Pt 5d": 52, "Rh 4d": 19, "the rest": 29}, "states_at_the_fermi_level_per_eV_per_atom_of_its_element": {"Rh 4d": 1.36, "Pt 5d": 0.73}}, "structure": {"cell": {"a": 5.544, "b": 11.092, "c": 3.906}, "sites": [["Mg", "4g", 0.2504, 0.1256, 0], ["Rh", "2b", 0, 0, 0.5], ["Pt", "2d", 0, 0.5, 0.5], ["Pt", "4g", 0.2481, 0.8776, 0], ["Pt", "4h", -0.0002, 0.7519, 0.5]], "relaxed_in": "r²SCAN", "starting_structure": "a calculated one from the Alexandria database"}, "ground_state": {"method": "r²SCAN", "program": "our DFT code", "energy_above_hull_meV_per_atom": 15, "magnetic_order": "none"}, "notes_on_the_results": {"notes": ["Within 1.5 eV of the Fermi level the density of states, per eV and atom and averaged over about 0.1 eV, is highest (1.51) at the lower end of that range. Within 1.5 eV of the Fermi level it is lowest (0.11) at the upper end of that range."]}, "run_times": {"this_property": ["Our DFT code, r²SCAN single point with density of states (16 atoms, 252 k-points, 1,224-point k-mesh for the density of states): 94 s on 16 vCPUs (Intel Xeon)."]}}